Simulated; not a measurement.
{"formula": "CoCO3", "space_group": "Pnma", "property": "band gap and magnetic moments under pressure", "method": {"name": "r²SCAN+U (U = 2.3 eV on Co), from cells of slightly less and more volume with the shape and atoms relaxed, at 0 K", "program": "dft", "known_error": "In our tests of r²SCAN on nine mostly stiff crystals without moments, the gap's dE/d ln V was on average 1.0 eV from the measured one and its dE/dP 7 meV per GPa, though a soft crystal's error per GPa can be many times that, and those tests say nothing of a magnet's slopes."}, "notes": ["The remaining notes are on the crystal's structure and ground state.", "In our tests on oxides, the gap in r²SCAN with a U missed measured ones by 0.5 eV on average, and was about as often too wide as too narrow.", "r²SCAN+U can choose the wrong magnetic order, or give one to a crystal that really has none."], "caution": "Some of these results are doubtful; see the notes after them.", "structure": {"cell": {"a": 5.885, "b": 7.594, "c": 4.33}, "sites": [["Co", "4a", 0, 0, 0], ["C", "4c", 0.1312, 0.25, 0.4991], ["O", "4c", 0.0426, 0.25, 0.2304], ["O", "8d", 0.1806, 0.1033, 0.6333]], "relaxed_in": "r²SCAN+U (U = 2.3 eV on Co)", "starting_structure": "a calculated one from the Open Quantum Materials Database"}, "values": {"gap_slope_with_pressure_meV_per_GPa": -3.6, "gap_slope_with_log_volume_eV": 0.45, "least_direct_gap_slope_with_log_volume_eV": 0.35, "log_moment_slope_with_log_volume": 0.06, "hydrostatic_bulk_modulus_GPa": 125}, "measured": ["Measured on CoCO3 (calcite structure, R-3c): bulk modulus 125 GPa (powder, 300 K, high-pressure energy-dispersive XRD).", "Measured on CoCO3 (R-3c): bulk modulus 125 GPa."], "ground_state": {"method": "r²SCAN+U", "program": "dft", "energy_above_hull_meV_per_atom": 34, "band_gap_eV": 3.47, "magnetic_order": "antiferromagnetic"}, "notes_on_the_results": {"notes": ["With 2% less and more volume (steps of 0.02 in ln V), and the shape and atoms relaxed, in the same magnetic order, the pressure changes by +2.61 and −2.37 GPa, which is a bulk modulus of 125 GPa. Each 1% of volume changes a by 0.51%, b by 0.27% and c by 0.22%.", "The r²SCAN+U gap changes by −13 meV when squeezed and by +5 meV when stretched, so dE/d ln V is 0.45 eV and dE/dP is −3.6 meV per GPa. The two sides differ, so that slope is rough.", "The least direct gap changes by −11 meV when squeezed and by +3 meV when stretched, so its dE/d ln V is 0.35 eV and its dE/dP is −2.8 meV per GPa. The two sides differ, so that slope is rough.", "The integral of the spin density's size, which is 0.59 μB per atom, changes by −0.12% when squeezed and by +0.11% when stretched, so d ln m/d ln V is 0.06.", "A slope of under 1 eV in the volume is within the method's error, so even its sign is unsure.", "The remaining notes are on the crystal's structure and ground state.", "The crystal lies 34 meV per atom above another structure of this formula, a measured one (COD 9007713) in space group R-3c."]}, "run_times": {"this_property": ["r²SCAN+U relaxation in a fixed cell, 6 runs (20 atoms, 200 k-points, spin-polarised): from 31 s (3 steps) to 79 s (6 steps) on 16 vCPUs (AMD EPYC), summing to 5.1 min.", "r²SCAN+U single point with band energies, 3 runs (20 atoms, 200 k-points, spin-polarised): from 21 s (bands at 55 k-points) to 21 s (bands at 67 k-points) on 16 vCPUs (AMD EPYC), summing to 63 s.", "Together these used 98 vCPU-minutes."]}}